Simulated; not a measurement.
{"formula": "Rb3Er(PO4)2", "space_group": "P-3m1", "property": "surface energy and band edges", "of": {"face": "(1 0 -1 0)", "termination": "Rb (out of RbPO), with O at 0.18 Å, PO (out of RbPO) at 1.64 Å and 2 O at 2.37 Å beneath it as cut"}, "method": {"name": "r²SCAN on a slab, with HSE06 for the band edges that are marked so", "program": "our DFT code", "known_error": "In our tests on ten faces, ionisation energies were on average 0.4 eV off in HSE06 and 0.8 in r²SCAN, and up to 1.1 and 1.7 too low (MgO), and seven faces' affinities 0.3 and 0.4 eV off on average, and up to 0.9 and 1.2; the surface energy is untested."}, "notes": ["The band edges are the crystal's own, and leave out the face's states in the gap.", "The cut isn't flat, but goes round some atoms.", "The cut breaks 21.9 Rb–O (2.72 to 3.35 Å) and 4.4 Er–O (2.22 Å) bonds per nm², for the two new faces together.", "The band edges leave out the 4f levels of Er, which may really lie in the gap and set the ionisation energy or the affinity.", "The slab is bare and stoichiometric. A learned potential (PET-OMat) chose its cut and starting positions, from which r²SCAN relaxed it, with its middle held. A reconstruction may have been missed.", "The remaining notes are on the crystal's structure and ground state.", "Er is calculated as trivalent, with its 4f electrons held in the core, so their moment and levels are left out. Its PAW file is pslibrary's, regenerated with an added f projector that was set by agreement with VASP.", "The gap in r²SCAN is usually too narrow, but the 4f levels that are left out, above all Pr's and Tb's, can really lie inside a wide gap, and make the real one narrower still."], "structure": {"cell": {"a": 5.669, "c": 8.073}, "sites": [["Rb", "1a", 0, 0, 0], ["Rb", "2d", "1/3", "2/3", 0.2485], ["Er", "1b", 0, 0, 0.5], ["P", "2d", "1/3", "2/3", 0.7241], ["O", "2d", "1/3", "2/3", 0.9116], ["O", "6i", 0.1848, 0.8152, 0.6577]], "relaxed_in": "r²SCAN", "starting_structure": "a calculated one from the Open Quantum Materials Database", "slab": {"atoms": 70, "thickness_A": 24.5, "surface_cell": {"a": 5.67, "b": 8.07, "gamma": 90.0}}}, "values": {"surface_energy_J_per_m2": 0.77, "ionisation_energy_eV": 4.91, "electron_affinity_eV": -0.66, "ionisation_energy_hse06_eV": 5.72, "electron_affinity_hse06_eV": -0.83, "filled_surface_states_above_valence_top_eV": 0.66, "tensile_surface_stress_averaged_over_directions_N_per_m": 0.9, "outer_atoms_move_out_from_slab_middle_A": {"Rb": 0.14}}, "ground_state": {"method": "r²SCAN", "program": "our DFT code", "energy_above_hull_meV_per_atom": 0, "magnetic_order_without_4f_moments": "none"}, "notes_on_the_results": {"notes": ["The slab's lowest empty level lies 1.0 eV below the crystal's conduction band. It isn't counted as a state of the face, since it is bound by under 0.7 eV, if at all, and so probably spreads into the vacuum."]}, "run_times": {"this_property": ["The learned potential PET-OMat, first guess at the structure, which DFT may not use (14 atoms): 11 s on 4 vCPUs (AMD EPYC).", "The learned potential PET-OMat, screening and relaxations of candidate slabs, 3 runs (at most 128 atoms): from 5.9 min (1 face) to 15 min (12 faces) on 16 vCPUs (AMD EPYC), summing to 27 min.", "Our DFT code, r²SCAN relaxation in a fixed cell, 6 runs (cell with vacuum): from 24 s (56 atoms, 6 k-points, 8 steps) to 2.6 min (140 atoms, 4 k-points, 6 steps) on 16 vCPUs, summing to 5.9 min.", "Our DFT code, r²SCAN single point, 8 runs (cell with vacuum): from 13 s (42 atoms, 12 k-points) to 63 s (140 atoms, 6 k-points) on 16 vCPUs, summing to 3.9 min.", "Our DFT code, r²SCAN single point, 4 runs: from 19 s (14 atoms, 60 k-points) to 95 s (42 atoms, 6 k-points, cell with vacuum) on 4 vCPUs (Intel Xeon), summing to 3.1 min.", "Our DFT code, r²SCAN single point with band energies, 3 runs (cell with vacuum): from 69 s (70 atoms, 12 k-points, bands at 22 k-points) to 2.4 min (140 atoms, 6 k-points, bands at 14 k-points) on 16 vCPUs, summing to 5.3 min.", "Our DFT code, r²SCAN single point with band energies (14 atoms, 36 k-points, bands at 1 k-point): 10 s on 4 vCPUs (Intel Xeon).", "Our DFT code, HSE06 single point with band energies (14 atoms, 36 k-points, bands at 2 k-points): 34 s on 16 vCPUs (AMD EPYC).", "Our DFT code, HSE06 single point, 2 runs (6 k-points, cell with vacuum): 7.0 min (42 atoms) and 12 min (56 atoms) on 16 vCPUs (AMD EPYC).", "Our DFT code, HSE06 single point (84 atoms, 4 k-points, cell with vacuum): 93 min on 32 vCPUs (AMD EPYC).", "Together these used 66 vCPU-hours.", "These runs were for 3 cuts of its faces together."]}}